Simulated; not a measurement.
{"formula": "Th2U2N7", "space_group": "Fd-3m", "property": "relaxed structure and formation energy", "method": {"name": "r²SCAN", "program": "dft", "known_error": "On compounds of Pa to Cm in our tests, with or without rVV10, it missed over 50 measured formation enthalpies by 0.07 to 0.08 eV per atom and 147 volumes by 2.2% on average. Its competing phases and elements may have used any of our builds. Put on one zero, their energies agreed within 0.13 meV per atom in nine of ten, but about one magnetic run in fifty ended in another state."}, "notes": ["A learned potential took the relaxation's first steps, and DFT finished it. No distortion of lower symmetry was looked for, except any that an order of spins or orbitals brings, so the crystal may be unstable against one.", "The values with spin–orbit coupling rest on a further run, with no atom moved. All the others leave it out. With Pa to Cm we haven't tested the coupling's effect on the formation energy against measurement, and it can differ much between functionals and between programs.", "The hull is built from a list of measured and predicted phases of these elements, in the same method. Most of those were relaxed by a learned potential and then loosely by DFT, which in a few left the potential's cell as it was.", "In our tests the cohesive energies of Th to Cm missed by up to 1 eV per atom.", "The states at the Fermi level are averaged over about 0.1 eV.", "A label such as N1 counts that element's sites, in the structure's order.", "The formation energy is relative to fcc Th, α-U and N₂ molecules.", "Our list of phases has no other structure of this formula, so none was compared.", "In our tests against measurement, r²SCAN bound U₂N₃ too strongly, by 0.12 to 0.15 eV per atom, though it had UN's formation energy right.", "Thorium and uranium have no stable isotopes, so this crystal is radioactive."], "values": {"formation_energy_eV_per_atom": -1.649, "energy_above_hull_meV_per_atom": 24, "cohesive_energy_eV_per_atom": 6.77, "band_gap_eV": 0.0, "states_at_fermi_level_per_eV_per_atom": 0.57, "unenhanced_sommerfeld_coefficient_mJ_per_K2_per_mol_of_atoms": 1.35, "density_g_per_cm3": 10.51, "volume_Å3_per_atom": 14.91, "magnetic_order": "none", "formation_energy_with_spin_orbit_eV_per_atom": -1.701, "band_gap_with_spin_orbit_eV": 0.0, "states_at_fermi_level_with_spin_orbit_per_eV_per_atom": 0.44, "dimensions_of_bonding": 3, "is_polar": false, "nearest_neighbours_Å": {"U–N": 2.16, "Th–N": 2.37}, "neighbours": {"Th": "8 N (2 at 2.37 and 6 at 2.63 Å), 6 Th at 3.87 Å and 6 U at 3.87 Å [distorted ThN₈ cube]", "U": "6 N at 2.16 Å, 6 U at 3.87 Å and 6 Th at 3.87 Å [UN₆ octahedron, angles 81 to 99°]", "N1": "4 Th at 2.37 Å", "N2": "2 U at 2.16 Å (128° apart) and 2 Th at 2.63 Å"}, "lowest_mixture_of_other_formulas": [{"formula": "Th3UN6", "space_group": "R-3", "share_of_atoms": 0.606, "formation_energy_eV_per_atom": -1.826, "structure_is_from": "OQMD"}, {"formula": "UN2", "space_group": "Fm-3m", "share_of_atoms": 0.364, "formation_energy_eV_per_atom": -1.558, "structure_is_from": "the Materials Project"}, {"formula": "N2", "space_group": "Pa-3", "share_of_atoms": 0.03, "formation_energy_eV_per_atom": -0.016, "structure_is_from": "the Materials Project"}], "energy_above_that_mixture_meV_per_atom": 24}, "structure": {"origin_choice": 2, "cell": {"a": 10.947}, "sites": [["Th", "16c", 0, 0, 0], ["U", "16d", 0.5, 0.5, 0.5], ["N", "8a", 0.125, 0.125, 0.125], ["N", "48f", 0.4133, 0.125, 0.125]], "relaxed_in": "r²SCAN", "before_relaxation": {"source": "a calculated one from the Alexandria database", "space_group": "Fd-3m", "origin_choice": 2, "cell": {"a": 10.97}, "sites": [["Th", "16c", 0, 0, 0], ["U", "16d", 0.5, 0.5, 0.5], ["N", "8a", 0.125, 0.125, 0.125], ["N", "48f", 0.4126, 0.125, 0.125]]}}, "notes_on_the_results": {"notes": ["Through its 8 N, Th shares edges with 6 Th and 6 U. Through its 6 N, U shares edges with 6 Th, and corners with 6 U (U–N–U 128°).", "The relaxed crystal is itself among the listed phases, one from Alexandria.", "No lower state came from starting with parallel or opposed spins.", "Its Fermi level lies about 0.1 eV below a gap of about 1.4 eV, with 2 holes between them for every 22 atoms. DFT can miss strong correlation in the 5f bands of uranium, so the real states at the Fermi level may be quite different."]}, "run_times": {"relaxation_and_ground_state": ["The learned potential PET-OMat, first guess at the structure, which DFT may not use (22 atoms): 9 s on 4 vCPUs (AMD EPYC).", "r²SCAN single point, 8 runs (22 atoms): from 16 s (5×5×5 k-mesh, light settings) to 37 s (5×5×5 k-mesh, spin-polarised, light settings) on 4 vCPUs (Intel Xeon), summing to 3.5 min.", "r²SCAN single point, 5 runs (spin-polarised, light settings): from 7 s (22 atoms, 5×5×5 k-mesh) to 32 s (44 atoms, 108 k-points) on 16 vCPUs, summing to 81 s.", "r²SCAN relaxation (22 atoms, 5×5×5 k-mesh, 5 steps): 31 s on 16 vCPUs (Intel Xeon).", "r²SCAN single point with band energies (22 atoms, 5×5×5 k-mesh, bands at 47 k-points): 15 s on 16 vCPUs (Intel Xeon).", "r²SCAN single point with density of states (22 atoms, 4×4×4 k-mesh, 8×8×8 k-mesh for the density of states): 9 s on 16 vCPUs (Intel Xeon).", "r²SCAN+SOC single point with density of states (22 atoms, 4×4×4 k-mesh, 8×8×8 k-mesh for the density of states): 15 s on 16 vCPUs (AMD EPYC).", "Together these used 55 vCPU-minutes."]}}